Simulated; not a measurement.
{"defect": "a dangling bond on C, backed by three Si", "passivant": "H", "place": "0.9 Å into the 4H-SiC from interface 2, the C face, (000-1), of 4H-SiC under SiO₂", "stack": "SiO₂ on the polar faces of 4H-SiC (model 2)", "series": ["one dangling bond's passivants (at H186, a dangling bond on C, backed by three Si) in a stack of SiO₂ on the polar faces of 4H-SiC (model 2), by the passivant", "H on the dangling bonds in a stack of SiO₂ on the polar faces of 4H-SiC (model 2)"], "model": "The clean cell has 280 atoms and is 11.1 × 11.1 Å in the plane. It repeats 15 Å of 4H-SiC and 11 Å of amorphous SiO₂, with no vacuum. In the plane the 4H-SiC has r²SCAN's lattice constant (a = 3.078 Å). The film is one small, fully bonded network of about 2.3 g/cm³, which stands in for the glass. Interface 1 has 11 Si–O bonds to the film, with one C adatom on three Si. Interface 2 has six C–Si and three C–O bonds to the film. The cell is one of 48 networks that were annealed by switching bonds under a model of springs, with eight H atoms on chosen sorts of site. The learned potential PET-MAD relaxed the lowest, and r²SCAN chose among eight for a low energy, a clean gap, a small field in the channel and a usual density. The cell was aged until 47 anneals and pushes with PET-MAD proposed nothing that r²SCAN put 0.01 eV lower. r²SCAN then relaxed its atoms and its period. A real interface has many local structures, and this is only one. The disorder of so small a cell leaves a built-in field of about 0.6 V/nm in the film, in HSE06, which shifts its levels with depth.", "method": "Plane-wave PAW DFT in our DFT code, with waves that fade out about a cutoff of 510 eV and end at 561, the one k-point (¼, ¼, ¼) and 0.01 eV of Gaussian smearing. The meta-GGA r²SCAN and the screened hybrid HSE06 each relaxed all the atoms, at a fixed lattice. The learned potential PET-MAD, which knows no charge, relaxed 12 starts of the bare defect and 13 with the passivant, and proposed their forms. Rough neutral single points, and then the relaxed states' orbitals, suggested which charges could be stable with the Fermi level between about -1.6 and 4.7 eV on HSE06's scale below. No charge past ±4 was tried, nor past ±2 in a cell that differs from the clean one only by an O atom or an added H. r²SCAN relaxed the likeliest forms, and any that were built by rule, with the charge +1, 0 or −1 when bare and 0 with the passivant. In each charge that the passivated one held, it also relaxed any new form among the lowest two that another learned potential found from those forms and 32 or more distortions. HSE06 relaxed the lowest of them, and further starts. Each charge's lowest state was then solved again with a free spin and a search for lower electronic states. A charge counts only if it stays at the defect, and its periodic images are removed by this study's own solution of Komsa and Pasquarello's model for layered dielectrics. The single points are only of the charges that HSE06 holds. So small a cell can't show a shallow level. A layer's band edges are calculated apart, in the same functional on a k-mesh, and lined up by the potential at its inner atoms. They are the bulk material's, and lack a thin layer's confinement, though a monolayer's are those of the lone sheet. A crystal's have r²SCAN's shift from spin–orbit coupling, which nothing else has, and a glass's lie in the tails of its bands. No energy has vibrations or temperature.", "known_errors": "Against 10 measured activation energies of H₂'s reaction with dangling bonds and of the H's loss, with zero-point terms, HSE06 was 0.35 eV off on average (16% of their size). That missed our marks, but beat predicting no change between like cases. The others' mean misses were: HISS 0.36 eV (17%), r²SCAN 0.39 eV (18%). At the Si and Ge of a channel, its barriers counted from H₂ in the gas were on average 0.33 eV too low (21%), and its energies to free an H atom 0.48 eV too high (18%). Some of the measured barriers count from H₂ dissolved in the oxide, which could move that first error by 0.1 eV (6%) either way. Those are all in Si, SiGe, SiC or SiO₂, and no other material's, passivant's or step's energy was checked. r²SCAN's anharmonic X–H stretches were on average 2.6% from 12 measured ones, some of them on free surfaces. That failed our check, as it did no better between like cases than predicting no change. Against 10 measured levels of dangling bonds at Si and SiC under SiO₂, HSE06 was 0.58 eV off on average (28% of the gap). That failed our check, as it did no better between like cases than predicting no change. On Si its +1/0 levels were on average 0.31 eV too low (28%), and its 0/−1 levels 0.13 eV too high (12%). On SiC those of a C adatom over a second-layer C, which may not be the measured centre, were 2.01 eV too high (62%). On the hollow site, which was tried afterwards, its +1/0 level was 0.43 eV too low (13%), and its 0/−1 level 0.92 eV too high (28%). Against 46 measured levels of main-group defects in bulk crystals, placed in the middle of such stacks' channels, HSE06 gave a value for 43, and was 0.13 eV off on average (7% of the gap). That missed our marks, but beat predicting no change between like cases. Against 24 measured levels of transition metals placed likewise, HSE06 was 0.18 eV off on average (13% of the gap). That passed our check. Against 9 measured levels in insulators, which are less surely assigned, HSE06 gave a value for 7, and was 0.54 eV off on average (8% of the insulator's calculated gap), mostly too low. That missed our marks, but beat predicting no change between like cases. Against 36 measured valence offsets at insulators, HSE06 was 0.73 eV off on average (36% of their size), mostly too low. That missed our marks, but beat predicting no change between like cases. HSE06's isotropic hyperfine couplings were a median of 22% from 9 measured ones. That missed our marks, but beat predicting no change between like cases. This stack's HSE06 barrier for holes from 4H-SiC into amorphous SiO₂, at its (0001) face, is 0.59 eV (21%) under the median of 4 laboratories' measurements, which span 1.1 eV. This stack's HSE06 barrier for electrons from the valence edge of 4H-SiC into amorphous SiO₂, at its (0001) face, is 0.77 eV (13%) under one laboratory's measurement. A 4×4 k-mesh moved r²SCAN's formation energies of seven defects by up to 0.03 eV (about 1%) in a stack on Si that is 12 Å wide, and a Si vacancy's by 0.18 eV (about 5%) in one of 11 Å. The search for forms had one round unless the method says two, and it can miss a lower one, above all in a glass. After one round, a harder search put some charge over 0.1 eV lower in r²SCAN in 18 of 70 random defects, by 0.55 eV on average (19% of those formation energies) and up to 1.3. After two, a third round did so in 8 of 50 others, by 0.47 eV on average (23% of those formation energies) and up to 1.0. A state with fewer than two unpaired electrons had our DFT code's light search for lower electronic states, and its standard one lowered none of 180 such states. In 139 defects, VASP's r²SCAN levels on the same structures differed by 0.02 eV on average (0.8% of the first layer's HSE06 gap). In 73 cases drawn at random, a wider search from another seed found a passivated form over 0.1 eV lower in r²SCAN for 21, by up to 3.44 eV (74% of its binding energy). In 69 cases, VASP's r²SCAN binding energy on the same structures differed by 0.03 eV on average (0.5%).", "notes": ["The passivated site is the clean stack's own, which was built round this H.", "In each charge the search preferred forms in which the passivant stays as a cap on that atom. One with other bonds can be lower.", "The lone interstitial: In HSE06's charge +1 it brings the new bond C98–H281. In HSE06's charge −1 it brings the new bonds Si78–H281, Si79–H281 and Si83–H281.", "Bare: At a level outside the gap of 4H-SiC, one of the two charges would in time give its carrier to those bands. It stays at the defect here, since this thin cell's gap is wider or its own atoms hold it.", "With the passivant: No other charge was run, as no form had an orbital at the defect that could take one in that range. This cell can't show a shallow level."], "conventions": "Edges, levels and orbitals count from each functional's own valence edge of 4H-SiC, where that layer comes nearest to the bare defect, though a lone interstitial inside that layer counts from the edge at its own place. A built-in field makes that edge vary with depth, which moves any energy that changes the charge. A binding energy is what it takes to remove the passivant, and a reaction energy is negative where passivation gives energy off. An energy at an edge or at mid-gap has the Fermi level there in 4H-SiC, and each defect in its lowest held charge. Atoms keep their numbers in the clean stack, added ones follow those, and z runs across the layers. Each near atom is at its periodic image nearest the defect, so a bond may cross the cell's edge. An IAO charge is an atom's charge in our DFT code's intrinsic atomic orbitals.", "band_edges_eV": {"HSE06": {"4H-SiC": {"valence": 0.0, "conduction": 3.13}, "amorphous SiO₂": {"valence": -2.73, "conduction": 4.74}}, "HISS": {"4H-SiC": {"valence": 0.0, "conduction": 3.67}, "amorphous SiO₂": {"valence": -3.09, "conduction": 5.46}}, "TASK": {"4H-SiC": {"valence": 0.0, "conduction": 2.96}, "amorphous SiO₂": {"valence": -2.5, "conduction": 6.0}}, "r²SCAN": {"4H-SiC": {"valence": 0.0, "conduction": 2.6}, "amorphous SiO₂": {"valence": -2.29, "conduction": 4.08}}, "G₀W₀ from HSE06, in the bulk crystal, on HSE06's scale, with no like correction to the defect's levels": {"known_error": "G₀W₀'s edges aren't shown to be better than the hybrids'. It has no vertex terms or vibrations, its gap of Si is 1.41 eV, or 26% over the 1.12 measured at room temperature, and a start from r²SCAN made seven crystals' gaps 6 to 15% narrower.", "4H-SiC": {"valence": -0.68, "conduction": 3.01}}}, "binding_energy_eV": {"against a free H atom": {"with both in charge 0": {"HSE06": 4.43, "HISS": 4.45, "r²SCAN": 4.39}, "at the valence edge": {"HSE06": 4.43, "HISS": 4.45, "r²SCAN": 4.39}, "at mid-gap": {"HSE06": 4.43, "HISS": 4.45, "r²SCAN": 4.39}, "at the conduction edge": {"HSE06": 3.0, "HISS": 2.9, "r²SCAN": 3.11}}, "against interstitial H, as found at one place 7.2 Å into the 4H-SiC": {"at the valence edge, where HSE06 gives that the charge +1": {"HSE06": 2.7, "r²SCAN": 3.03}, "at mid-gap, where HSE06 gives that the charge +1": {"HSE06": 4.27, "r²SCAN": 4.33}, "at the conduction edge, where HSE06 gives that the charge −1": {"HSE06": 1.89, "r²SCAN": 2.05}}}, "reaction_energy_at_mid-gap_eV": {"exchanging atoms with H₂ molecules": {"HSE06": -2.16, "HISS": -2.19, "r²SCAN": -2.06}}, "effect on the gap of 4H-SiC": {"bare, it has a deep level in the gap; with the passivant, it is neutral across the gap": ["HSE06", "HISS", "r²SCAN"]}, "lowest_held_charges_as_the_Fermi_level_rises_through_that_gap": {"bare": {"HSE06": ["0", "−1"], "HISS": ["0", "−1"], "TASK": ["0", "−1"], "r²SCAN": ["0", "−1"]}, "passivated": {"HSE06": ["0"], "HISS": ["0"], "r²SCAN": ["0"]}}, "charge_transition_levels_eV": {"bare": {"+1/0": {"HSE06": -0.25, "HISS": -0.23, "TASK": -0.4}, "0/−1": {"HSE06": 1.7, "HISS": 2.12, "TASK": 1.31, "r²SCAN": 1.32}}, "passivated": "No deep level was found."}, "agreement_of_the_functionals": {"spread_of_the_binding_energy_at_mid-gap": "0.06 eV, or 1% of HSE06's binding energy", "all_give_the_reaction_with_the_elements_one_sign": true, "all_give_one_effect_on_the_gap": true}, "bare_at_mid-gap_in_HSE06": [{"charge": "0", "net_spin_moment_mu_B": 1, "atoms": [{"atom": "C7", "bonds_angstrom": {"Si19": 1.84, "Si25": 1.843, "Si20": 1.846}, "bond_angles_degrees": [114.1, 115.3, 115.8], "iao_charge": -0.83, "iao_charge_in_the_clean_stack": -1.0}], "largest_move_of_a_host_atom_angstrom": {"within 5 Å": 0.15, "beyond": 0.03}, "hirshfeld_spins": {"C7": 0.6}, "hyperfine_couplings_MHz": [{"atom": "C7", "isotope": "C-13", "isotropic": 108.4, "principal_values": [43.6, 43.6, 238.0]}, {"atom": "Si25", "isotope": "Si-29", "isotropic": 32.6, "principal_values": [31.6, 31.9, 34.4]}, {"atom": "Si20", "isotope": "Si-29", "isotropic": 32.3, "principal_values": [31.1, 31.6, 34.3]}, {"atom": "Si19", "isotope": "Si-29", "isotropic": 31.7, "principal_values": [30.4, 31.0, 33.7]}], "localised_orbitals": [{"eV": 2.15, "spin": "down", "filling": 0.0, "share_on_the_near_atoms": 0.87, "largest_shares": {"C7": 0.54}}], "included_correction_for_periodic_images_eV": 0.0}], "passivated_in_HSE06": [{"charge": "0", "net_spin_moment_mu_B": 0, "atoms": [{"atom": "C7", "bonds_angstrom": {"H186": 1.093, "Si19": 1.86, "Si25": 1.866, "Si20": 1.874}, "bond_angles_degrees": [105.6, 108.6, 108.9, 110.6, 111.4, 111.5], "iao_charge": -1.0, "iao_charge_in_the_clean_stack": -1.0}, {"atom": "H186", "bonds_angstrom": {"C7": 1.093}, "iao_charge": 0.22, "iao_charge_in_the_clean_stack": 0.22}], "distances_across_the_defect_angstrom": {"C7–H186": 1.09}, "largest_move_of_a_host_atom_angstrom": {"within 5 Å": 0.0, "beyond": 0.0}, "included_correction_for_periodic_images_eV": 0.0, "near_atoms_angstrom": {"C7": [0.0, 0.02, 0.55], "H186": [0.0, -0.02, -0.55], "Si19": [-0.43, -1.69, 1.12], "Si25": [1.71, 0.5, 1.12], "Si20": [-1.28, 1.27, 1.1], "O272": [-1.53, 0.91, -1.98], "O265": [0.91, 1.73, -2.06], "O221": [-1.96, -1.94, -0.97], "C12": [-2.13, -2.15, 0.46], "C14": [0.82, -2.96, 0.44], "C9": [3.0, -0.72, 0.44], "C10": [2.14, 2.22, 0.51], "C4": [-2.99, 0.83, 0.48], "Si196": [-0.6, 2.24, -2.18], "O224": [2.05, -1.49, -2.26], "C34": [-0.43, -1.69, 3.01], "C40": [1.71, 0.52, 3.01], "C35": [-1.28, 1.29, 2.99], "Si52": [-0.01, 0.04, 3.63]}}], "hydrogen's_vibrations_in_r²SCAN": {"charge": "0", "stretches_with_only_that_bond's_atoms_moving_per_cm": [{"bond": "C7–H186", "length_angstrom": 1.094, "with_H": {"harmonic": 3065, "anharmonic_fundamental": 2949}, "with_D": {"harmonic": 2250, "anharmonic_fundamental": 2188}}], "harmonic_modes_of_its_H_with_all_other_atoms_held_per_cm": [918, 955, 2959], "their_zero_point_energy_eV": {"H": 0.3, "D": 0.212}}, "run_times": ["r²SCAN relaxation in our DFT code, 27 runs (279 to 281 atoms): 42 to 240 s each on 16 vCPUs (AMD EPYC, Intel Xeon).", "search of the defect's forms with the learned potential PET-MAD, 4 runs (279 to 281 atoms): 309 to 588 s each on 16 vCPUs (AMD EPYC, Intel Xeon).", "r²SCAN single point with a search for lower states in our DFT code, 9 runs (279 to 281 atoms): 97 to 435 s each on 16 vCPUs (AMD EPYC).", "r²SCAN rough single points on the proposed forms in our DFT code, 9 runs (279 to 281 atoms): 60 to 99 s each on 16 vCPUs (AMD EPYC).", "HSE06 relaxation in our DFT code (280 atoms): 280 s on 16 vCPUs (AMD EPYC).", "HSE06 single point with a search for lower states in our DFT code, 6 runs (279 to 281 atoms): 28 to 37 s each on one H200.", "HSE06 relaxation in our DFT code, 8 runs (279 to 281 atoms): 12 to 23 s each on one H200.", "HSE06 single point with a search for lower states in our DFT code, 2 runs (279 to 281 atoms): 32 to 46 s each on one H100.", "HISS single point with a search for lower states in our DFT code, 3 runs (279 to 280 atoms): 56 to 66 s each on one H100.", "HISS single point with a search for lower states in our DFT code, 2 runs (279 to 280 atoms): 57 to 70 s each on one H200.", "TASK single point with a search for lower states in our DFT code, 4 runs (279 to 280 atoms): 91 to 481 s each on 16 vCPUs (AMD EPYC).", "relaxations with a learned potential, and not DFT, 7 runs (280 to 281 atoms): 5 to 17 s each on one shared H100.", "HSE06 relaxation in our DFT code (280 atoms): 14 s on one H100.", "r²SCAN displacements of hydrogen in our DFT code (280 atoms): 356 s on 16 vCPUs (AMD EPYC)."]}